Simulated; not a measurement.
{"stack_from_the_bottom_up": "RhAl(110) | IrAl(110)", "subject": "The electrical resistance and the adhesion of a clean, sharp join of two conductors, as at the floor of a via in a chip's wiring.", "series": ["Sharp joins with RhAl(110) (what changes is the other conductor, and with it the match of the lattices)", "Sharp joins with IrAl(110) (what changes is the other conductor, and with it the match of the lattices)"], "method": {"structure": "Plane-wave PAW r²SCAN in our DFT code, at 0 K, with a smooth cutoff centred on 570 eV and no spin–orbit coupling. The slab has 40 atoms and 25 Å², with vacuum beyond it and a dipole correction. Its crystals share one plane lattice, at which each bulk was relaxed along the normal. Each lead's outer planes keep that bulk's spacing, and the upper ones move as one block. The rest was relaxed with 30 k-points in the plane and 0.2 eV of Gaussian smearing, without spin.", "search": "The learned potentials PET-MAD-XS and PET-MAD proposed forms, in 360 relaxations and short anneals. Those varied each crystal's translation and twin, and the number of each lead's atoms at its face (by whole formula units), which come from or go to its bulk. 2 of 2 independent searches ended within 0.01 J/m² of PET-MAD's lowest. r²SCAN relaxed 1 form, and the lowest that kept both leads' crystals whole is given. The faces, their terminations and orientation, and the repeat were chosen, and not searched. The interfaces were kept sharp, so mixing and reaction weren't tried.", "resistance": "Landauer transmission at zero bias between two semi-infinite perfect crystals, from plane-wave PAW DFT in our DFT code, in r²SCAN, PBEsol, LAK (the meta-GGA of Lebeda, Aschebrock and Kümmel) and PBEsol+SOC (with spin–orbit coupling), all on one structure. The junction's potential comes from a slab of 80 atoms, with about 15 Å or more of each crystal, k-points that span 38 Å or more, a Gaussian smearing of 0.1 eV and no search for lower electronic states. Each crystal's potential comes from a bulk run of its own. The plane waves fade out smoothly around 570 eV in r²SCAN, 360 eV in PBEsol, 570 eV in LAK and 360 eV in PBEsol+SOC. The conductance per area, G, is averaged over the electrons' energies at 300 K, with the atoms at rest, and is summed over 1,829 inequivalent k-points in r²SCAN, which the program refined. With G₁ and G₂ the perfect crystals' ballistic conductances, the specific resistance is 1/G − (1/G₁ + 1/G₂)/2, a formula that takes the arriving electrons' directions to be randomised. 1 fΩ m² is 10⁻¹⁵ Ω m².", "adhesion": "The work of adhesion parts two materials. A bare lead is left with a perfect, pure face, for which any atoms come from or go to its bulk. Each half keeps the stack's plane lattice, and was shaken and relaxed by r²SCAN, with no search for reconstructions. The energies are single points with 66 k-points and 0.15 eV of smearing, extrapolated to none, each with a search for lower electronic states, which tries other magnetic orders in r²SCAN only. PBEsol and RPBE use r²SCAN's structures, scaled evenly to their own mean volume of the two leads."}, "checks_and_errors": {"resistance": "This method missed its lab check. On sharp joins of 27 pairs of elemental metals, the main method differed from the resistances measured in cold, mostly sputtered multilayers by a factor of 1.8 on average, with 16 too high, and several off by over threefold. A magnet counted by a quarter of the sum of its two spins' resistances. Without the 4 pairs that mix most in those samples the mean factor was 1.6. Where two pairs' measurements differ by over 75%, it ordered them rightly 83% of the time. Through a layer of h-BN it was many orders of magnitude under the one measurement, whose transferred sheet may not have been in clean contact. We found no usable measurement for a conducting liner, a residue or a compound's join. As a second code, SIESTA with TBtrans repeated 88 of our smaller junctions in PBEsol, on the same structures and by the same formula. Of those, 53 had a liner or residue, and 81 were drawn at random. It gave no result on 2 more. It hadn't finished 2 more. Our DFT code's whole resistance differed from SIESTA's by a median 1.9%, and by at most 17%.", "adhesion": "Works of adhesion missed our lab check, on 12 similar pairs, nearly all with Cu. Clean cells at 0 K differed from the measurements, most of which were made hot, by 99% of their size on average (10 too high).", "our_tests_of_these_stacks": "In 12 stacks, longer leads with refined k-points moved the resistance by under 4%, but by 9% through graphene. In eight, denser k-points moved the work by under 1%. Relaxing 4 Å more of each lead moved the work by up to 3%, and the resistance by up to 4% in six joins and by 5, 9 and 21% through three crystalline films. In 12 joins drawn at random, a search of twice the effort from another seed found a form over 0.01 J/m² lower once, by 0.02 J/m². Another orientation can change both values far more. ", "limits": "A real join is often rough, mixed or contaminated. A small repeat has no widely spaced misfit dislocations, and fixes the crystals' orientation and strain."}, "layers_in_r²SCAN": {"lower RhAl": {"crystal": "CsCl type", "surface_cells": 2, "principal_strains_in_the_plane_percent": [0.3, 0.3], "strain_along_the_normal_percent": -0.2}, "upper IrAl": {"crystal": "CsCl type", "surface_cells": 2, "principal_strains_in_the_plane_percent": [-0.3, -0.3], "strain_along_the_normal_percent": 0.2, "least_angle_between_its_closest_rows_and_those_of_the_crystal_below_deg": 0}, "atoms_added_to_the_lower_and_the_upper_lead's_perfect_face": [0, 0]}, "resistance": {"by_method": {"r²SCAN": {"specific_resistance_fOhm_m2": 1.77, "conductance_per_fOhm_m2": 0.2181, "perfect_crystal's_ballistic_conductance_per_fOhm_m2": {"lower RhAl": 0.406, "upper IrAl": 0.315}, "percent_of_channels_reflected": {"lower RhAl": 46.3, "upper IrAl": 30.8}, "percent_that_must_reflect_for_want_of_a_channel_at_the_same_wavevector_of_this_cell": {"lower RhAl": 30.0, "upper IrAl": 10.0}, "program's_estimate_of_the_k_sum's_error_in_the_conductance_percent": 0.6}, "PBEsol": {"specific_resistance_fOhm_m2": 1.52, "conductance_per_fOhm_m2": 0.2362, "perfect_crystal's_ballistic_conductance_per_fOhm_m2": {"lower RhAl": 0.416, "upper IrAl": 0.331}, "percent_of_channels_reflected": {"lower RhAl": 43.2, "upper IrAl": 28.6}, "percent_that_must_reflect_for_want_of_a_channel_at_the_same_wavevector_of_this_cell": {"lower RhAl": 29.0, "upper IrAl": 10.0}, "program's_estimate_of_the_k_sum's_error_in_the_conductance_percent": 0.6}, "LAK": {"specific_resistance_fOhm_m2": 2.45, "conductance_per_fOhm_m2": 0.1832, "perfect_crystal's_ballistic_conductance_per_fOhm_m2": {"lower RhAl": 0.391, "upper IrAl": 0.289}, "percent_of_channels_reflected": {"lower RhAl": 53.1, "upper IrAl": 36.6}, "percent_that_must_reflect_for_want_of_a_channel_at_the_same_wavevector_of_this_cell": {"lower RhAl": 35.0, "upper IrAl": 12.0}, "program's_estimate_of_the_k_sum's_error_in_the_conductance_percent": 0.6}, "PBEsol+SOC": {"specific_resistance_fOhm_m2": 1.78, "conductance_per_fOhm_m2": 0.2177, "perfect_crystal's_ballistic_conductance_per_fOhm_m2": {"lower RhAl": 0.411, "upper IrAl": 0.312}, "percent_of_channels_reflected": {"lower RhAl": 47.1, "upper IrAl": 30.3}, "percent_that_must_reflect_for_want_of_a_channel_at_the_same_wavevector_of_this_cell": {"lower RhAl": 32.0, "upper IrAl": 10.0}, "program's_estimate_of_the_k_sum's_error_in_the_conductance_percent": 0.6}}, "range_across_methods_as_percent_of_their_mean": 49.6, "what_it_adds_to_a_via_of_10_by_10_nm_in_r²SCAN_ohm": 17.7, "specific_resistance_if_the_join_scattered_every_electron_at_random_from_r²SCAN's_leads_fOhm_m2": 2.82}, "adhesion": {"lower RhAl | upper IrAl": {"work_of_adhesion_J_m2": {"r²SCAN": 4.12, "PBEsol": 4.24, "RPBE": 3.39}, "work_functions_of_the_parted_faces_in_r²SCAN_eV": {"lower half": 4.91, "upper half": 5.11}}}, "with_copper_for_comparison": {"Cu(111) | IrAl(110)": {"specific_resistance_fOhm_m2": {"r²SCAN": 5.2, "PBEsol": 4.75, "LAK": 6.27, "PBEsol+SOC": 5.09}, "work_of_adhesion_J_m2": {"r²SCAN": 3.13, "PBEsol": 3.31, "RPBE": 2.43}}}, "bonds_and_charges_in_r²SCAN": {"lower RhAl | upper IrAl": {"spacing_of_the_two_first_layers_A": 2.11, "their_ranges_of_heights_A": [0.02, 0.01], "pairs_of_the_two_materials": {"Al-Al": {"shortest_A": 2.99}, "Al-Ir": {"shortest_A": 2.59, "within_3.14_A": {"per_nm2": 15.9, "mean_A": 2.59}}, "Rh-Al": {"shortest_A": 2.57, "within_3.16_A": {"per_nm2": 15.9, "mean_A": 2.57}}, "Rh-Ir": {"shortest_A": 2.98, "within_3.4_A": {"per_nm2": 15.9, "mean_A": 2.98}}}, "atoms_at_the_interface": {"lower RhAl": {"Al": {"atoms": 2, "mean_bader_charge_e": 2.2}, "Rh": {"atoms": 2, "mean_bader_charge_e": -2.0}}, "upper IrAl": {"Ir": {"atoms": 2, "mean_bader_charge_e": -2.47}, "Al": {"atoms": 2, "mean_bader_charge_e": 2.29}}}}, "the leads' deeper relaxed planes": {"lower RhAl": {"Al": {"atoms": 4, "mean_bader_charge_e": 2.14}, "Rh": {"atoms": 4, "mean_bader_charge_e": -2.14}}, "upper IrAl": {"Ir": {"atoms": 4, "mean_bader_charge_e": -2.31}, "Al": {"atoms": 4, "mean_bader_charge_e": 2.33}}}, "net_bader_charge_e_per_nm2": {"lower RhAl": 1.4, "upper IrAl": -1.4}}, "structure": {"about": "The relaxed slab. Its first 8 atoms and its next 8 are perfect crystal, which the lower and the upper lead continue.", "cell_A": [[5.172, 0.0, 0.0], [1.724, 4.8762, 0.0], [0.0, 0.0, 33.0]], "atoms_A": [["Al", 2.586, 0.0, 8.602], ["Al", 0.862, 2.438, 8.602], ["Rh", 0.0, 0.0, 8.602], ["Rh", 3.448, 2.438, 8.602], ["Al", 2.586, 3.657, 6.5], ["Al", 4.31, 1.219, 6.5], ["Rh", 5.172, 3.657, 6.5], ["Rh", 1.724, 1.219, 6.5], ["Ir", 5.173, 3.658, 23.355], ["Ir", 1.725, 1.22, 23.355], ["Al", 2.587, 3.658, 23.355], ["Al", 4.311, 1.22, 23.355], ["Ir", 0.001, 0.001, 25.476], ["Ir", 3.449, 2.439, 25.476], ["Al", 2.587, 0.001, 25.476], ["Al", 0.863, 2.439, 25.476], ["Al", 2.586, 3.657, 14.889], ["Al", 4.31, 1.219, 14.889], ["Rh", 5.172, 3.657, 14.905], ["Rh", 1.724, 1.219, 14.905], ["Al", 0.862, 2.438, 12.794], ["Al", 2.586, 0.0, 12.794], ["Rh", 3.448, 2.438, 12.806], ["Rh", 0.0, 0.0, 12.806], ["Al", 4.31, 1.219, 10.683], ["Al", 2.586, 3.657, 10.683], ["Rh", 1.724, 1.219, 10.71], ["Rh", 5.172, 3.657, 10.71], ["Ir", 0.0, 0.0, 17.009], ["Ir", 3.448, 2.438, 17.009], ["Al", 2.586, 0.0, 17.0], ["Al", 0.862, 2.438, 17.0], ["Ir", 1.724, 1.219, 19.123], ["Ir", 5.172, 3.657, 19.123], ["Al", 4.31, 1.219, 19.124], ["Al", 2.586, 3.657, 19.124], ["Ir", 3.449, 2.439, 21.227], ["Ir", 0.001, 0.001, 21.227], ["Al", 0.863, 2.439, 21.263], ["Al", 2.587, 0.001, 21.263]]}, "run_times": ["r²SCAN relaxation of a bulk crystal, in our DFT code, 2 runs (2 atoms): 7 to 9 s each on 16 vCPUs (AMD EPYC).", "r²SCAN relaxation of the bulk crystals on their common plane lattice, in our DFT code (2 atoms): 30 s on 16 vCPUs (AMD EPYC).", "search for the stack's forms with the learned potentials PET-MAD-XS and PET-MAD, 2 runs (40 atoms): 139 to 151 s each on 16 vCPUs (AMD EPYC).", "r²SCAN relaxation of the stack, in our DFT code (40 atoms): 84 s on 16 vCPUs (AMD EPYC).", "r²SCAN single point, in our DFT code, 3 runs (20 to 40 atoms): 144 to 368 s each on 16 vCPUs (AMD EPYC, Intel Xeon).", "r²SCAN relaxation of one of the parted halves, in our DFT code, 2 runs (20 atoms): 29 to 50 s each on 16 vCPUs (AMD EPYC, Intel Xeon).", "PBEsol relaxation of a bulk crystal, in our DFT code, 2 runs (2 atoms): 17 to 21 s each on 16 vCPUs (Intel Xeon).", "PBEsol single point, in our DFT code, 3 runs (20 to 40 atoms): 75 to 295 s each on 16 vCPUs (AMD EPYC, Intel Xeon).", "RPBE relaxation of a bulk crystal, in our DFT code, 2 runs (2 atoms): 15 to 37 s each on 16 vCPUs (AMD EPYC, Intel Xeon).", "RPBE single point, in our DFT code, 3 runs (20 to 40 atoms): 77 to 453 s each on 16 vCPUs (AMD EPYC, Intel Xeon).", "r²SCAN transmission in our DFT code, 2 runs (80 atoms): 268 to 3,011 s each on 32 vCPUs (AMD EPYC, Intel Xeon).", "PBEsol transmission in our DFT code, 2 runs (80 atoms): 262 to 838 s each on 32 vCPUs (AMD EPYC, AMD EPYC 9755).", "LAK transmission in our DFT code, 2 runs (80 atoms): 458 to 1,586 s each on 32 vCPUs (Intel Xeon).", "PBEsol+SOC transmission in our DFT code, 2 runs (80 atoms): 100 to 444 s each on one H100."]}